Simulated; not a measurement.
{"formula": "K2HI", "space_group": "Pnma", "property": "lattice thermal conductivity", "of": {"temperature_K": 600}, "method": {"name": "the phonons' Boltzmann equation with three-phonon, four-phonon and isotope scattering, and wave-like tunnelling between branches, on forces from r²SCAN+rVV10", "program": "The DFT code, phono3py 4.13 and FourPhonon 1.3, with our own scripts for the force constants", "known_error": "In our tests near 300 K, some in PBEsol, crystals that were too anharmonic for this method or had imaginary modes came out at 0.3 to 4 times the measured value."}, "notes": ["The crystal is taken as perfectly ordered, and any mixing of its elements on one kind of site, as in a solid solution, would usually lower the conductivity, and greatly if their masses differ widely.", "An element's sites are numbered in the order in which the structure lists them.", "Wavevectors q are in the reciprocal axes of the conventional cell.", "The values leave out spin–orbit coupling.", "The remaining notes are on the crystal's structure and ground state.", "The gap in r²SCAN+rVV10 is typically 20 to 30% too narrow, by our tests."], "caution": "Some of these results are doubtful; see the notes after them.", "structure": {"cell": {"a": 7.62, "b": 4.789, "c": 14.075}, "sites": [["K", "4c", 0.1417, 0.25, 0.2428], ["K", "4c", 0.1816, 0.25, 0.5297], ["H", "4c", 0.4142, 0.25, 0.1108], ["I", "4c", 0.1176, 0.25, 0.8698]], "relaxed_in": "r²SCAN+rVV10", "starting_structure": "a calculated one from the Alexandria database"}, "values": {"conductivity_W_per_m_K": null}, "ground_state": {"method": "r²SCAN+rVV10", "program": "dft", "energy_above_hull_meV_per_atom": 20, "magnetic_order": "none"}, "notes_on_the_results": {"notes": ["The conductivity isn't settled, since in displacements as large as thermal motion's at 600 K the cubic forces are 43.8% of the harmonic ones, and we trust force constants of the lattice at rest only up to 30%. The fitted force constants give no imaginary phonon.", "Its phonons' widths are on average 20.1% of their frequencies, counting none as over 100%, where we trust this perturbation theory only up to 8%. The solution itself came to 0.39 W/(m K), as a mean over directions. That and the figures below may be far off, and count as no values. In our tests, crystals that were too anharmonic mostly came out at 0.4 to 0.9 times their measured conductivities, but CuI at 4 times. The force constants were fitted to the forces in 86 randomly displaced supercells, with Born charges found by perturbation theory with r²SCAN.", "By direction, the solution came to 0.39 W/(m K) along a, 0.44 along b and 0.33 along c.", "The heat capacity is 1.23 MJ/(m³ K). In displacements as large as classical thermal motion's, the cubic forces are 44% of the harmonic ones. The strongest bonds set that figure, which says little of a loosely held atom. Over all the modes, most of which carry little heat, the phonons' widths are on average 20.1% of their frequencies. Four-phonon collisions make 19% of the scattering of those that carry the heat.", "Half of the heat is carried by phonons below 26 cm⁻¹, and nine tenths below 90, in a spectrum that reaches 742 and whose widest gap runs from 153 to 549. Half is carried by free paths of over 5.1 nm, in modes that hold 1.0% of the heat capacity. Half is carried by phonons that are faster than 1.5 km/s, and half by those that live longer than 3.2 ps. These medians follow whichever modes still carry the heat, so more scattering can raise them.", "By frequency, in steps of 20 cm⁻¹ from zero, the shares of the heat are 36, 37, 12, 3, 3, 3 and 3%, with 3% above 140. By branch, counted from the lowest at each wavevector, the first 6 carry 24, 16, 24, 6, 5 and 3%, and the other 42 together 22%.", "These are the 8 modes with the largest shares of the heat on this mesh of 455 wavevectors, each with its number of equivalent wavevectors, its frequency, speed and lifetime, and their joint share: branch 3 at q = (1/7, 0, 0), ×2, 17 cm⁻¹, 2.5 km/s, 22 ps, 5.0%; branch 3 at q = (0, 0, 1/5), ×2, 11 cm⁻¹, 2.3 km/s, 30 ps, 3.6%; branch 3 at q = (0, 1/13, 0), ×2, 16 cm⁻¹, 3.0 km/s, 13 ps, 3.1%; branch 1 at q = (1/7, 0, 1/5), ×4, 12 cm⁻¹, 1.5 km/s, 26 ps, 3.1%; branch 2 at q = (1/7, 1/13, 1/5), ×8, 16 cm⁻¹, 1.6 km/s, 9.3 ps, 2.3%; branch 1 at q = (1/7, 1/13, 0), ×4, 12 cm⁻¹, 1.5 km/s, 17 ps, 1.9%; branch 3 at q = (0, 1/13, 1/5), ×4, 23 cm⁻¹, 3.0 km/s, 4.5 ps, 1.9%; branch 1 at q = (0, 1/13, 1/5), ×4, 8 cm⁻¹, 1.4 km/s, 18 ps, 1.7%. The modes nearest Γ also stand for the longer waves that the mesh misses, so their shares, and those of the lowest frequencies, depend on the mesh. The four-phonon rates are sampled at random, so the lifetime and share of a mode that is scattered mostly that way can be far off.", "It would be 15% higher without four-phonon scattering, the same with one isotope of each element, and the same by relaxation times, which treat every collision as resisting the flow. Tunnelling between modes gives 42% of it, or 0.16 W/(m K), which is left out of the shares of the heat above. Our own correction for the longest sound waves, which phono3py's mesh samples poorly, gives 8% of the conductivity. In grains of 100 nm, whose walls scatter every phonon, it is 0.36 W/(m K), or 92% as much. That includes 0.16 W/(m K) of tunnelling, which was calculated again with the walls' scattering added to the modes' widths. Of the heat in those grains, tunnelling aside, half is carried below 28 cm⁻¹ and nine tenths below 100, and the lowest three branches carry 60%. With tunnelling, the conductivity within such a grain is 0.36 W/(m K) along a, 0.42 along b and 0.31 along c. Tunnelling isn't calculated again for the mean values without four-phonon scattering and with one isotope of each element, but is held at 0.16 W/(m K).", "By the fitted force constants, the lowest optical mode at Γ is 35 cm⁻¹, moving the atoms mostly along a, with 79% of its kinetic energy on I and 21% on K (19% on K1); and the lowest mode of the waves that double the cell, at q = (0, 0, 1/2), is 22 cm⁻¹, moving the atoms mostly along a, with 68% of its kinetic energy on I and 31% on K (17% on K1 and 14% on K2). Under 40 cm⁻¹ the fit can be off by tens of cm⁻¹, and can hide a weak instability. A mode can be low because its atoms are heavy, so these shares needn't show which atom is held most loosely.", "At 600 K its phonons are strongly damped. Heat then also shifts their frequencies, which is left out, and can change the value by a third or more. Hydrogen's zero-point motion is large, and its effect on the force constants is left out. In our test, r²SCAN gave LiH 1.5 times its measured conductivity, and NaH 3 times a pressed pellet's.", "A separate calculation of its harmonic spectrum, by frozen waves, found no imaginary mode at its own wavevectors."]}, "run_times": {"this_property": ["Drawing of randomly displaced supercells: 2 s on 4 vCPUs (AMD EPYC).", "r²SCAN+rVV10 single point, 78 runs: from 5 s (64 atoms, 2 k-points) to 42 s (80 atoms, 2 k-points) on 16 vCPUs, summing to 21 min.", "r²SCAN+rVV10 single point, 12 runs: from 15 s (48 atoms, 2 k-points) to 20 s (64 atoms, 1 k-point) on 4 vCPUs (Intel Xeon), summing to 3.5 min.", "r²SCAN DFPT permittivity and Born charges with their ground state (16 atoms, 24 k-points, further k-points of its own for the field's response): 28 s on 16 vCPUs (Intel Xeon).", "phono3py and FourPhonon, phonon Boltzmann transport with three-phonon scattering and randomly sampled four-phonon processes, after a fit of force constants to given forces (16 atoms, 455 three-phonon q-points): 2.4 min on 16 vCPUs (Intel Xeon).", "Together these used 6.5 vCPU-hours."]}}